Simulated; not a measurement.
{"formula": "V6CrAl", "space_group": "Pm-3", "property": "magnetic ordering temperature, exchange couplings and magnons", "method": {"name": "r²SCAN linear response, with a classical Monte Carlo", "program": "The DFT code and UppASD 6.0.2"}, "notes": ["The spins are turned slightly, with all the electrons free to relax, and the energy is mapped on E = −Σ J e·e over pairs of unit vectors, so a positive J favours parallel spins.", "The Curie–Weiss temperature is much rougher than an ordering temperature, and can have the wrong sign where couplings compete.", "A coupling's neighbours are the number of such pairs that an atom of its first site has, on average.", "The remaining notes are on the crystal's structure and ground state.", "r²SCAN can give a metal moments that are too large, or that the real one lacks, and can choose the wrong order."], "caution": "Some of these results are doubtful; see the notes after them.", "structure": {"cell": {"a": 4.744}, "sites": [["V", "6f", 0.2431, 0, 0.5], ["Cr", "1a", 0, 0, 0], ["Al", "1b", 0.5, 0.5, 0.5]], "relaxed_in": "r²SCAN", "starting_structure": "a calculated one from the Alexandria database"}, "values": {"curie_temperature_K": 573, "mean_field_temperature_K": 802, "curie_weiss_temperature_K": 802, "model_keeps_the_order": true, "magnon_bandwidth_meV": 368, "mean_spins_by_hirshfeld_partitioning_μB": {"Cr": 1.81}, "chief_couplings": [{"pair": "Cr–Cr", "distance_Å": 4.74, "neighbours": 6, "J_meV": 29.0}, {"pair": "Cr–Cr", "distance_Å": 6.71, "neighbours": 12, "J_meV": 3.9}, {"pair": "Cr–Cr", "distance_Å": 14.23, "neighbours": 6, "J_meV": -0.8}, {"pair": "Cr–Cr", "distance_Å": 14.23, "neighbours": 24, "J_meV": -0.2}]}, "ground_state": {"method": "r²SCAN", "program": "dft", "energy_above_hull_meV_per_atom": null, "magnetic_order": "ferrimagnetic"}, "notes_on_the_results": {"notes": ["In this calculation it is a metal. The moment on V (0.26 μB) counts as induced, and not as a spin. Induced moments are by Hirshfeld's partitioning. The spins of Cr are given the atoms' own moments, by Hirshfeld's partitioning, since the DFT code's figure for the moment that turns with each is much smaller, or of the other sign. The magnons depend on that choice, and are rough.", "All of one atom's couplings add up to: Cr +207 meV. The model fades them out between 12 and 24 Å, and each sum is of the faded ones, though the chief couplings are given whole.", "In the model this order is stable against every small turn, so no spiral, canting or other order lies lower.", "The magnons are from linear spin-wave theory without anisotropy, and the stiffness D of ħω = Dq² is 4260 meV Å². That is an exchange stiffness A of 3.9 pJ/m. The stiffness is for the crystal's own net moment, which is 0.14 times the sum of the model's spins. With the two so far apart, neither stiffness is given as a value. The higher magnons would be broadened by the electrons' spin flips.", "The response is on a k-mesh of 864 points, with a smearing of 0.1 eV.", "A metal's distant couplings converge slowly. In our test on 142 metals of up to 16 atoms, by the force theorem, a k-mesh 1.5 times as fine, with the couplings faded out by 36 Å, changed the mean-field temperature by a median 1%. It changed those stiffnesses and magnon speeds that we would give as values by a median 3%, and one in ten by over 14%, and it reversed the order's stability against small turns in 9 of the metals.", "The remaining notes are on the crystal's structure and ground state.", "The energy above the hull isn't given, since it didn't pass our checks."]}, "run_times": {"this_property": ["r²SCAN single point (8 atoms, 128 k-points, spin-polarised, light settings): 6 s on 4 vCPUs (AMD EPYC).", "r²SCAN single point with exchange couplings (8 atoms, 864 k-points, spin-polarised): 12 min on 4 vCPUs (Intel Xeon).", "UppASD, classical Heisenberg Monte Carlo temperature scan with the model's ground state and spin waves (1 spin and 257 couplings per cell, supercells of some thousands of spins): 5.0 min on 2 vCPUs (AMD EPYC).", "Together these used 57 vCPU-minutes."]}}